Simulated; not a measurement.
{"formula": "Sc4CoRh2", "space_group": "R-3m", "property": "plasma frequency and Fermi velocity", "method": {"name": "r²SCAN", "program": "The DFT code and BoltzTraP2 26.3.1", "known_error": "In our tests on 28 metals, its plasma frequencies missed the measured ones by 13% in the median and were mostly too high, most of all in the magnets Fe and FeSn, at 1.7 and 2.6 times the measured."}, "notes": ["BoltzTraP2 interpolated the bands from 4515 irreducible k-points. The sums over the Fermi surface are at 300 K, without spin–orbit coupling, averaged over magnetic domains. The plasma frequency is Drude's, unscreened. All electrons are taken to have one mean free path λ, which isn't calculated. Correlations that make electrons heavier are left out.", "These are the figures of the magnetic order that is given, and can change much with that order.", "The remaining notes are on the crystal's structure and ground state.", "r²SCAN puts the magnetic metals Cr, Fe and Co too low in energy beside many of their compounds, so one that has been made can seem unstable, most of all where that element is among its competing phases.", "r²SCAN can give a metal moments that are too large, or that the real one lacks, and can choose the wrong order."], "caution": "The crystal's structure or ground state is in some doubt; see the notes after the results.", "values": {"plasma_frequency_eV": 2.5, "rms_fermi_velocity_1e5_m_per_s": 2.78, "resistivity_times_mean_free_path_1e-16_ohm_m2": 24.2, "lowest_plasma_frequency_eV": 2.49, "highest_plasma_frequency_eV": 2.52, "resistivity_times_mean_free_path_along_best_axis_1e-16_ohm_m2": 23.5, "resistivity_times_mean_free_path_along_worst_axis_1e-16_ohm_m2": 25.6}, "structure": {"cell": {"a": 4.497, "c": 21.92}, "sites": [["Sc", "6c", 0, 0, 0.1252], ["Sc", "6c", 0, 0, 0.3761], ["Co", "3a", 0, 0, 0], ["Rh", "6c", 0, 0, 0.2523]], "relaxed_in": "r²SCAN", "starting_structure": "a calculated one from the Alexandria database"}, "ground_state": {"method": "r²SCAN", "program": "dft", "energy_above_hull_meV_per_atom": 74, "magnetic_order": "antiferromagnetic"}, "notes_on_the_results": {"notes": ["The plasma frequency is 2.49 eV in the ab plane and 2.52 along c, with a root mean square of 2.50. On their own k-mesh, these sums have 0.56 states per eV and atom at the Fermi level.", "The resistivity times λ is 23.5 × 10⁻¹⁶ Ω m² in the ab plane and 25.6 along c, with a harmonic mean of 24.2.", "The remaining notes are on the crystal's structure and ground state.", "In its magnetic order, a distortion strains the crystal by up to 0.5%, which is averaged out in the structure that is given."]}, "run_times": {"this_property": ["r²SCAN single point with band energies, 22 runs (14 atoms, 432 k-points, spin-polarised): from 48 s (bands at 90 k-points) to 87 s (bands at 452 k-points) on 16 vCPUs (AMD EPYC), summing to 25 min.", "BoltzTraP2, band interpolation and Boltzmann transport, 4 runs (14 atoms, 16 bands): from 5 s (90 irreducible k-points) to 19 s (1,688 irreducible k-points) on 4 vCPUs (AMD EPYC), summing to 37 s.", "BoltzTraP2, band interpolation and Boltzmann transport (14 atoms, 16 bands, 4,515 irreducible k-points): 65 s on 32 vCPUs (AMD EPYC).", "Together these used 7.4 vCPU-hours."]}}